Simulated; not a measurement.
{"formula": "TiSnO3", "space_group": "R-3", "property": "infrared spectrum", "method": {"name": "r²SCAN+rVV10, from the harmonic vibrations at Γ and the Born charges, with the response to a field in r²SCAN", "program": "dft", "known_error": "In our tests of r²SCAN on 200 measured infrared and Raman lines of 41 crystals, half of the frequencies were within 1.6% and nine in ten within 7%, soft ones worst, but no intensity was compared with a measurement."}, "notes": ["By symmetry, the optical modes are 5Ag + 5Eg, seen in Raman spectra alone; and 4Au + 4Eu, seen in infrared spectra alone.", "The lines are at their harmonic, transverse frequencies. Stability away from Γ wasn't calculated. Intensities are areas, averaged over directions and for a mole of the formula as it's written. A relative one has the largest as 100, and is null where symmetry forbids the line. Brackets give the direction of the field that is absorbed. Only the main shares of the kinetic energy are given. A line with no motion named may still stretch bonds.", "The values leave out spin–orbit coupling.", "The remaining notes are on the crystal's structure and ground state.", "The gap in r²SCAN+rVV10 is typically 20 to 30% too narrow, by our tests."], "caution": "Some of these results are doubtful; see the notes after them.", "values": {"infrared_active_lines": 8, "strongest_line_cm-1": 261, "its_intensity_km_per_mol": 2615, "total_intensity_km_per_mol": 7701, "highest_polar_longitudinal_frequency_cm-1": 741, "lines": [{"frequency_cm-1": 83, "symmetry": "Ag", "relative_intensity": null, "raman_active": true, "kinetic_energy": "Ti 99%"}, {"frequency_cm-1": 117, "symmetry": "Eg", "relative_intensity": null, "raman_active": true, "kinetic_energy": "Sn 97%"}, {"frequency_cm-1": 169, "symmetry": "Ag", "relative_intensity": null, "raman_active": true, "kinetic_energy": "Sn 98%"}, {"frequency_cm-1": 189, "symmetry": "Eu (⊥ c)", "relative_intensity": 20, "raman_active": false, "kinetic_energy": "Sn 41%, O 38%, Ti 21%"}, {"frequency_cm-1": 191, "symmetry": "Au (∥ c)", "relative_intensity": 4, "raman_active": false, "kinetic_energy": "O 50%, Sn 36%"}, {"frequency_cm-1": 217, "symmetry": "Eg", "relative_intensity": null, "raman_active": true, "kinetic_energy": "O 95%"}, {"frequency_cm-1": 261, "symmetry": "Eu (⊥ c)", "relative_intensity": 100, "raman_active": false, "kinetic_energy": "Ti 50%, O 47%", "motion": "stretches Ti–O"}, {"frequency_cm-1": 363, "symmetry": "Ag", "relative_intensity": null, "raman_active": true, "kinetic_energy": "O 100%"}, {"frequency_cm-1": 366, "symmetry": "Au (∥ c)", "relative_intensity": 2, "raman_active": false, "kinetic_energy": "O 66%, Ti 26%"}, {"frequency_cm-1": 397, "symmetry": "Eg", "relative_intensity": null, "raman_active": true, "kinetic_energy": "Ti 76%, O 22%", "motion": "stretches Ti–O"}, {"frequency_cm-1": 406, "symmetry": "Eu (⊥ c)", "relative_intensity": 92, "raman_active": false, "kinetic_energy": "O 95%", "motion": "stretches Ti–O"}, {"frequency_cm-1": 452, "symmetry": "Ag", "relative_intensity": null, "raman_active": true, "kinetic_energy": "O 99%", "motion": "stretches Ti–O"}, {"frequency_cm-1": 473, "symmetry": "Eg", "relative_intensity": null, "raman_active": true, "kinetic_energy": "O 82%, Ti 17%", "motion": "stretches Ti–O"}, {"frequency_cm-1": 497, "symmetry": "Eu (⊥ c)", "relative_intensity": 24, "raman_active": false, "kinetic_energy": "O 98%", "motion": "stretches Ti–O"}, {"frequency_cm-1": 564, "symmetry": "Eg", "relative_intensity": null, "raman_active": true, "kinetic_energy": "O 98%", "motion": "stretches Ti–O"}, {"frequency_cm-1": 580, "symmetry": "Au (∥ c)", "relative_intensity": 45, "raman_active": false, "kinetic_energy": "O 66%, Ti 34%", "motion": "stretches Ti–O"}, {"frequency_cm-1": 661, "symmetry": "Au (∥ c)", "relative_intensity": 7, "raman_active": false, "kinetic_energy": "O 95%", "motion": "stretches Ti–O"}, {"frequency_cm-1": 708, "symmetry": "Ag", "relative_intensity": null, "raman_active": true, "kinetic_energy": "O 98%", "motion": "stretches Ti–O"}]}, "structure": {"cell": {"a": 5.062, "c": 20.54}, "sites": [["Ti", "6c", 0, 0, 0.1701], ["Sn", "6c", 0, 0, 0.393], ["O", "18f", 0.0012, 0.3555, 0.5519]], "relaxed_in": "r²SCAN+rVV10", "starting_structure": "a calculated one from the Materials Project"}, "ground_state": {"method": "r²SCAN+rVV10", "program": "dft", "energy_above_hull_meV_per_atom": 27, "magnetic_order": "none"}, "notes_on_the_results": {"notes": ["The second strongest line, at 406 cm⁻¹, is 92% as strong as the strongest, so a small error could make them change places.", "The Born charges, as means over directions and each element's atoms, are 5.57 for Ti, 2.94 for Sn and −2.84 for O."]}, "run_times": {"this_property": ["r²SCAN+rVV10 finite-difference Γ-point phonons with their ground state (10 atoms, 108 k-points): 4.7 min on 16 vCPUs (AMD EPYC).", "r²SCAN DFPT permittivity and Born charges with their ground state (10 atoms, 108 k-points, 144-point k-mesh for the field's response in a reduced basis): 91 s on 16 vCPUs (AMD EPYC).", "Together these used 99 vCPU-minutes."]}}